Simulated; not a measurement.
{"formula": "C6H12N4O6", "space_group": "P2_1/c", "property": "spin–orbit splittings at the band edges", "method": {"name": "r²SCAN with spin–orbit coupling", "program": "dft", "known_error": "In our tests on 11 semiconductors with no atom heavier than tellurium, r²SCAN's split-off energies were typically 5% under the measured ones (in Carrier and Wei, arXiv:cond-mat/0403409), while its gaps are usually too narrow, and its spin splittings have had only one test against measurement (Sakano et al., arXiv:1205.3005)."}, "notes": ["The bands, and so the gap, were made self-consistent with spin–orbit coupling, with no atom moved.", "The crystal has an inversion, which with time reversal keeps every level twofold, so no band's spins are split.", "Coordinates of k are in the reciprocal axes of the conventional cell.", "The remaining notes are on the crystal's structure and ground state.", "In a crystal of molecules, the gap in r²SCAN+rVV10 was typically 35 to 45% narrower than by G₀W₀ in our tests."], "structure": {"cell": {"a": 5.857, "b": 7.202, "c": 12.239, "beta": 97.91}, "sites": [["C", "4e", 0.0998, 0.028, 0.0279], ["C", "4e", 0.2624, 0.5474, 0.1296], ["C", "4e", 0.2643, 0.1401, 0.9746], ["H", "4e", 0.0513, 0.5711, 0.9085], ["H", "4e", 0.0784, 0.0991, 0.7304], ["H", "4e", 0.1471, -0.0078, 0.1141], ["H", "4e", 0.416, 0.5639, 0.2906], ["H", "4e", 0.4469, 0.7194, -0.0026], ["H", "4e", 0.4379, 0.1706, 0.3077], ["O", "4e", 0.2328, 0.1773, 0.8755], ["O", "4e", 0.2713, 0.6012, 0.0318], ["O", "4e", 0.4451, 0.1935, 0.0421], ["N", "4e", 0.0829, 0.0528, 0.6528], ["N", "4e", 0.4335, 0.587, 0.211]], "relaxed_in": "r²SCAN+rVV10", "starting_structure": "a measured one from the Crystallography Open Database"}, "values": {"r²SCAN_gap_without_the_coupling_eV": 2.83, "r²SCAN_gap_with_the_coupling_eV": 2.83, "valence_top_at": "zone-boundary point k = (0.5, 0, 0)", "conduction_bottom_at": "zone-boundary point k = (0.5, 0, 0)", "valence_spin_splitting_meV": 0, "valence_spin_splitting_coefficient_α_eV_Å": 0, "conduction_spin_splitting_meV": 0, "conduction_spin_splitting_coefficient_α_eV_Å": 0}, "ground_state": {"method": "r²SCAN+rVV10", "program": "dft", "energy_above_hull_meV_per_atom": 96, "magnetic_order": "none"}, "notes_on_the_results": {"notes": ["Without the coupling, neither edge is a threefold level that lies clear of the other bands, so no split-off energy is given.", "The remaining notes are on the crystal's structure and ground state.", "Its volume ends 7% smaller and its cell's b ends 9% shorter than in the measured structure from which it began. The calculation leaves out thermal and zero-point expansion."]}, "run_times": {"this_property": ["r²SCAN single point, 2 runs (56 atoms): 9 s (24 k-points) and 21 s (90 k-points) on 16 vCPUs (Intel Xeon).", "r²SCAN single point with band energies, 2 runs (56 atoms, 24 k-points): 8 s (bands at 19 k-points) and 20 s (bands at 75 k-points) on 16 vCPUs.", "r²SCAN+SOC single point with band energies (56 atoms, 24 k-points, with a search for the band edges over many further k-points): 61 s on 16 vCPUs (Intel Xeon).", "Together these used 32 vCPU-minutes."]}}